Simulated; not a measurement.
{"series": "On α-AlF₃(01-12) with one added AlF₃ unit, TiCl₄ hands one Cl after another to one Al atom", "what_changes": "the number that the atom has already", "about": "These values are gathered from the members' own records, and the series may have further members that aren't given here. A pair of members is compared in the methods that have both. The methods disagree on it if two put it in opposite orders, each by more than any stated margin, and it's otherwise too close to tell if one is within that margin. Signs are counted likewise. A percentage is null where the mean size is within the margin. Agreement between methods doesn't show that they're right.", "quantities": [{"quantity": "the barrier from the lowest earlier minimum on the surface to the saddle, in eV", "methods_and_checks": ["A model of a step in thermal atomic layer etching. Materials and reagents are varied systematically, so this pair needn't be a known or workable etch. A star marks what is bound to the surface. Each gas is the one written molecule, though some would condense or form dimers, as those of Al and Ga do strongly. Plane-wave PAW DFT on slabs in the DFT code, with no zero-point terms. A learned potential proposed the structures, r²SCAN+rVV10 converged them, and any other method is a single point on those. This sort missed our check against the temperatures at which chlorosilanes begin to exchange Cl for F on fluoride powders, which tests only an order. Over 14 cases, the path's highest point over the free reagent in r²SCAN+rVV10 put 16 of 22 like pairs (73%) in the measured order, where the mark was 75% and chance gives 50%. No other reagent or sort of surface was tested. Si(CH₃)₄, which doesn't react, lay above SiCl₄ on 5 of the 5 fluorides that have both values, where the mark was 5 of 6. No single step's measured barrier was found. RPBE has no dispersion term, so can put a state that dispersion binds, as it does a large adsorbed molecule, far too high. The methods' agreement is therefore also counted without it. A search with twice the effort and another seed led DFT to a highest saddle or a product over 0.1 eV lower in 8 of 28 repeated cases (by up to 1.19 eV), and to another sort of outcome in 3. On bare oxides alone, it found a lower one in 4 of 7. "], "members": [{"member": "0", "note": "F* + TiCl₄ → Cl* + TiFCl₃. Ti goes to a terminal F of the same Al atom. The Ti–F bond is already made at the path's start, and its forming may have a barrier. No path was converged up to one of its minima, so a higher saddle may lie there. In r²SCAN+rVV10 another proposed path, which wasn't followed, has a saddle 0.6 eV lower. Its own record lists a doubt. It counts from the gas bound at another site.", "r²SCAN+rVV10": 1.79, "HSE06-D3(BJ)": 1.7, "rev-vdW-DF2": 1.52, "RPBE": 0.65, "ωB97M-V": 1.72}, {"member": "1", "note": "F* + TiCl₄ → Cl* + TiFCl₃. Ti goes to a bridging F of the same Al atom. In r²SCAN+rVV10 this path's own products lie 0.1 eV above the saddle. No path was converged up to one of its minima, so a higher saddle may lie there. In r²SCAN+rVV10 another proposed path, which the kept run didn't follow, has a saddle 0.5 eV lower. Its own record lists a doubt. It counts from the gas bound at another site.", "r²SCAN+rVV10": 1.88, "HSE06-D3(BJ)": 1.69, "rev-vdW-DF2": 1.48, "RPBE": 1.18, "ωB97M-V": 1.75}, {"member": "2", "note": "F* + TiCl₄ → Cl* + TiFCl₃. Ti goes to a bridging F of the same Al atom. The Ti–F bond is already made at the path's start, and its forming may have a barrier. In r²SCAN+rVV10 this path's own products lie 1.7 eV above the saddle. Other bonds have also changed by the path's end. The forms with several ligands are from one search alone. Its starting surface lies 0.1 eV above its lowest form. Its starting surface may be metastable. Its own record lists a doubt. It counts from the gas bound at another site.", "r²SCAN+rVV10": 0.87, "HSE06-D3(BJ)": 0.82, "rev-vdW-DF2": 0.71, "RPBE": 0.54, "ωB97M-V": 0.84}], "agreement": {"margin": 0.03, "all methods but RPBE": {"on_each_member's_sign": {"agree": 3, "disagree": 0}, "on_each_pair's_order": {"agree": 2, "disagree": 1}}, "all methods": {"on_each_member's_sign": {"agree": 3, "disagree": 0}, "on_each_pair's_order": {"agree": 2, "disagree": 1}}, "HSE06-D3(BJ) against r²SCAN+rVV10": {"on_each_member's_sign": {"agree": 3, "disagree": 0}, "on_each_pair's_order": {"agree": 2, "disagree": 0, "too_close_to_tell": 1}, "mean_difference": -0.11, "mean_absolute_difference_as_percent_of_the_mean_size": 7.3, "mean_absolute_difference_in_changes_between_members_as_percent_of_their_mean_size": 13.9}, "rev-vdW-DF2 against r²SCAN+rVV10": {"on_each_member's_sign": {"agree": 3, "disagree": 0}, "on_each_pair's_order": {"agree": 2, "disagree": 1}, "mean_difference": -0.277, "mean_absolute_difference_as_percent_of_the_mean_size": 18.3, "mean_absolute_difference_in_changes_between_members_as_percent_of_their_mean_size": 23.8}, "ωB97M-V against r²SCAN+rVV10": {"on_each_member's_sign": {"agree": 3, "disagree": 0}, "on_each_pair's_order": {"agree": 2, "disagree": 0, "too_close_to_tell": 1}, "mean_difference": -0.0767, "mean_absolute_difference_as_percent_of_the_mean_size": 5.1, "mean_absolute_difference_in_changes_between_members_as_percent_of_their_mean_size": 9.9}, "RPBE against r²SCAN+rVV10": {"on_each_member's_sign": {"agree": 3, "disagree": 0}, "on_each_pair's_order": {"agree": 3, "disagree": 0}, "mean_difference": -0.723, "mean_absolute_difference_as_percent_of_the_mean_size": 47.8, "mean_absolute_difference_in_changes_between_members_as_percent_of_their_mean_size": 80.2}}}, {"quantity": "the largest rise on the whole way from the reactants to the products, any desorption included, in eV", "methods_and_checks": ["A model of a step in thermal atomic layer etching. Materials and reagents are varied systematically, so this pair needn't be a known or workable etch. A star marks what is bound to the surface. Each gas is the one written molecule, though some would condense or form dimers, as those of Al and Ga do strongly. Plane-wave PAW DFT on slabs in the DFT code, with no zero-point terms. A learned potential proposed the structures, r²SCAN+rVV10 converged them, and any other method is a single point on those. This sort missed our check against the temperatures at which chlorosilanes begin to exchange Cl for F on fluoride powders, which tests only an order. Over 14 cases, the path's highest point over the free reagent in r²SCAN+rVV10 put 16 of 22 like pairs (73%) in the measured order, where the mark was 75% and chance gives 50%. No other reagent or sort of surface was tested. Si(CH₃)₄, which doesn't react, lay above SiCl₄ on 5 of the 5 fluorides that have both values, where the mark was 5 of 6. No single step's measured barrier was found. RPBE has no dispersion term, so can put a state that dispersion binds, as it does a large adsorbed molecule, far too high. The methods' agreement is therefore also counted without it. A search with twice the effort and another seed led DFT to a highest saddle or a product over 0.1 eV lower in 8 of 28 repeated cases (by up to 1.19 eV), and to another sort of outcome in 3. On bare oxides alone, it found a lower one in 4 of 7. "], "members": [{"member": "0", "note": "F* + TiCl₄ → Cl* + TiFCl₃. Ti goes to a terminal F of the same Al atom. The Ti–F bond is already made at the path's start, and its forming may have a barrier. No path was converged up to one of its minima, so a higher saddle may lie there. In r²SCAN+rVV10 another proposed path, which wasn't followed, has a saddle 0.6 eV lower. Its own record lists a doubt.", "r²SCAN+rVV10": 1.81, "HSE06-D3(BJ)": 1.72, "rev-vdW-DF2": 1.52, "RPBE": 0.69, "ωB97M-V": 1.72}, {"member": "1", "note": "F* + TiCl₄ → Cl* + TiFCl₃. Ti goes to a bridging F of the same Al atom. In r²SCAN+rVV10 this path's own products lie 0.1 eV above the saddle. No path was converged up to one of its minima, so a higher saddle may lie there. In r²SCAN+rVV10 another proposed path, which the kept run didn't follow, has a saddle 0.5 eV lower. Its own record lists a doubt. It counts from the gas bound at another site.", "r²SCAN+rVV10": 2.01, "HSE06-D3(BJ)": 1.85, "rev-vdW-DF2": 1.56, "RPBE": 1.22, "ωB97M-V": 1.88}, {"member": "2", "note": "F* + TiCl₄ → Cl* + TiFCl₃. Ti goes to a bridging F of the same Al atom. The Ti–F bond is already made at the path's start, and its forming may have a barrier. In r²SCAN+rVV10 this path's own products lie 1.7 eV above the saddle. Other bonds have also changed by the path's end. The forms with several ligands are from one search alone. Its starting surface may be metastable. Its path ends far above the lowest product."}], "agreement": {"margin": 0.03, "all methods but RPBE": {"on_each_member's_sign": {"agree": 2, "disagree": 0}, "on_each_pair's_order": {"agree": 1, "disagree": 0}}, "all methods": {"on_each_member's_sign": {"agree": 2, "disagree": 0}, "on_each_pair's_order": {"agree": 1, "disagree": 0}}, "HSE06-D3(BJ) against r²SCAN+rVV10": {"on_each_member's_sign": {"agree": 2, "disagree": 0}, "on_each_pair's_order": {"agree": 1, "disagree": 0}, "mean_difference": -0.125, "mean_absolute_difference_as_percent_of_the_mean_size": 6.5, "mean_absolute_difference_in_changes_between_members_as_percent_of_their_mean_size": 35.0}, "rev-vdW-DF2 against r²SCAN+rVV10": {"on_each_member's_sign": {"agree": 2, "disagree": 0}, "on_each_pair's_order": {"agree": 1, "disagree": 0}, "mean_difference": -0.37, "mean_absolute_difference_as_percent_of_the_mean_size": 19.4, "mean_absolute_difference_in_changes_between_members_as_percent_of_their_mean_size": 80.0}, "ωB97M-V against r²SCAN+rVV10": {"on_each_member's_sign": {"agree": 2, "disagree": 0}, "on_each_pair's_order": {"agree": 1, "disagree": 0}, "mean_difference": -0.11, "mean_absolute_difference_as_percent_of_the_mean_size": 5.8, "mean_absolute_difference_in_changes_between_members_as_percent_of_their_mean_size": 20.0}, "RPBE against r²SCAN+rVV10": {"on_each_member's_sign": {"agree": 2, "disagree": 0}, "on_each_pair's_order": {"agree": 1, "disagree": 0}, "mean_difference": -0.955, "mean_absolute_difference_as_percent_of_the_mean_size": 50.0, "mean_absolute_difference_in_changes_between_members_as_percent_of_their_mean_size": 165.0}}}, {"quantity": "the saddle's energy from the gas, in eV", "methods_and_checks": ["A model of a step in thermal atomic layer etching. Materials and reagents are varied systematically, so this pair needn't be a known or workable etch. A star marks what is bound to the surface. Each gas is the one written molecule, though some would condense or form dimers, as those of Al and Ga do strongly. Plane-wave PAW DFT on slabs in the DFT code, with no zero-point terms. A learned potential proposed the structures, r²SCAN+rVV10 converged them, and any other method is a single point on those. This sort missed our check against the temperatures at which chlorosilanes begin to exchange Cl for F on fluoride powders, which tests only an order. Over 14 cases, the path's highest point over the free reagent in r²SCAN+rVV10 put 16 of 22 like pairs (73%) in the measured order, where the mark was 75% and chance gives 50%. No other reagent or sort of surface was tested. Si(CH₃)₄, which doesn't react, lay above SiCl₄ on 5 of the 5 fluorides that have both values, where the mark was 5 of 6. No single step's measured barrier was found. RPBE has no dispersion term, so can put a state that dispersion binds, as it does a large adsorbed molecule, far too high. The methods' agreement is therefore also counted without it. A search with twice the effort and another seed led DFT to a highest saddle or a product over 0.1 eV lower in 8 of 28 repeated cases (by up to 1.19 eV), and to another sort of outcome in 3. On bare oxides alone, it found a lower one in 4 of 7. "], "members": [{"member": "0", "note": "F* + TiCl₄ → Cl* + TiFCl₃. Ti goes to a terminal F of the same Al atom. The Ti–F bond is already made at the path's start, and its forming may have a barrier. No path was converged up to one of its minima, so a higher saddle may lie there. In r²SCAN+rVV10 another proposed path, which wasn't followed, has a saddle 0.6 eV lower. Its own record lists a doubt.", "r²SCAN+rVV10": 0.14, "HSE06-D3(BJ)": 0.15, "rev-vdW-DF2": 0.26, "RPBE": 0.69, "ωB97M-V": 0.12}, {"member": "1", "note": "F* + TiCl₄ → Cl* + TiFCl₃. Ti goes to a bridging F of the same Al atom. In r²SCAN+rVV10 this path's own products lie 0.1 eV above the saddle. No path was converged up to one of its minima, so a higher saddle may lie there. In r²SCAN+rVV10 another proposed path, which the kept run didn't follow, has a saddle 0.5 eV lower. Its own record lists a doubt.", "r²SCAN+rVV10": 0.22, "HSE06-D3(BJ)": 0.14, "rev-vdW-DF2": 0.22, "RPBE": 1.22, "ωB97M-V": 0.15}, {"member": "2", "note": "F* + TiCl₄ → Cl* + TiFCl₃. Ti goes to a bridging F of the same Al atom. The Ti–F bond is already made at the path's start, and its forming may have a barrier. In r²SCAN+rVV10 this path's own products lie 1.7 eV above the saddle. Other bonds have also changed by the path's end. The forms with several ligands are from one search alone. Its starting surface lies 0.1 eV above its lowest form. Its starting surface may be metastable. Its own record lists a doubt.", "r²SCAN+rVV10": -0.81, "HSE06-D3(BJ)": -0.76, "rev-vdW-DF2": -0.58, "RPBE": 0.57, "ωB97M-V": -0.79}], "agreement": {"margin": 0.03, "all methods but RPBE": {"on_each_member's_sign": {"agree": 3, "disagree": 0}, "on_each_pair's_order": {"agree": 2, "disagree": 1}}, "all methods": {"on_each_member's_sign": {"agree": 2, "disagree": 1}, "on_each_pair's_order": {"agree": 2, "disagree": 1}}, "HSE06-D3(BJ) against r²SCAN+rVV10": {"on_each_member's_sign": {"agree": 3, "disagree": 0}, "on_each_pair's_order": {"agree": 2, "disagree": 0, "too_close_to_tell": 1}, "mean_difference": -0.00667, "mean_absolute_difference_as_percent_of_the_mean_size": 12.0, "mean_absolute_difference_in_changes_between_members_as_percent_of_their_mean_size": 12.6}, "rev-vdW-DF2 against r²SCAN+rVV10": {"on_each_member's_sign": {"agree": 3, "disagree": 0}, "on_each_pair's_order": {"agree": 2, "disagree": 1}, "mean_difference": 0.117, "mean_absolute_difference_as_percent_of_the_mean_size": 29.9, "mean_absolute_difference_in_changes_between_members_as_percent_of_their_mean_size": 22.3}, "ωB97M-V against r²SCAN+rVV10": {"on_each_member's_sign": {"agree": 3, "disagree": 0}, "on_each_pair's_order": {"agree": 2, "disagree": 0, "too_close_to_tell": 1}, "mean_difference": -0.0233, "mean_absolute_difference_as_percent_of_the_mean_size": 9.4, "mean_absolute_difference_in_changes_between_members_as_percent_of_their_mean_size": 8.7}, "RPBE against r²SCAN+rVV10": {"on_each_member's_sign": {"agree": 2, "disagree": 1}, "on_each_pair's_order": {"agree": 3, "disagree": 0}, "mean_difference": 0.977, "mean_absolute_difference_as_percent_of_the_mean_size": 250.4, "mean_absolute_difference_in_changes_between_members_as_percent_of_their_mean_size": 80.6}}}, {"quantity": "the adsorption energy, in eV", "methods_and_checks": ["A model of a step in thermal atomic layer etching. Materials and reagents are varied systematically, so this pair needn't be a known or workable etch. A star marks what is bound to the surface. Each gas is the one written molecule, though some would condense or form dimers, as those of Al and Ga do strongly. Plane-wave PAW DFT on slabs in the DFT code, with no zero-point terms. A learned potential proposed the structures, r²SCAN+rVV10 converged them, and any other method is a single point on those. This sort missed our check against the temperatures at which chlorosilanes begin to exchange Cl for F on fluoride powders, which tests only an order. Over 14 cases, the path's highest point over the free reagent in r²SCAN+rVV10 put 16 of 22 like pairs (73%) in the measured order, where the mark was 75% and chance gives 50%. No other reagent or sort of surface was tested. Si(CH₃)₄, which doesn't react, lay above SiCl₄ on 5 of the 5 fluorides that have both values, where the mark was 5 of 6. No single step's measured barrier was found. RPBE has no dispersion term, so can put a state that dispersion binds, as it does a large adsorbed molecule, far too high. The methods' agreement is therefore also counted without it. A search with twice the effort and another seed led DFT to a highest saddle or a product over 0.1 eV lower in 8 of 28 repeated cases (by up to 1.19 eV), and to another sort of outcome in 3. On bare oxides alone, it found a lower one in 4 of 7. "], "members": [{"member": "0", "note": "F* + TiCl₄ → Cl* + TiFCl₃. The gas is bound as an adduct, by its Ti to the surface's F. Its own record lists a doubt.", "r²SCAN+rVV10": -1.65, "HSE06-D3(BJ)": -1.55, "rev-vdW-DF2": -1.26, "RPBE": 0.04, "ωB97M-V": -1.6}, {"member": "1", "note": "F* + TiCl₄ → Cl* + TiFCl₃. The gas is bound as an adduct, by its Ti to the surface's F. Its own record lists a doubt.", "r²SCAN+rVV10": -1.65, "HSE06-D3(BJ)": -1.55, "rev-vdW-DF2": -1.26, "RPBE": 0.04, "ωB97M-V": -1.6}, {"member": "2", "note": "F* + TiCl₄ → Cl* + TiFCl₃. The gas is bound as an adduct, by its Ti to the surface's F. The forms with several ligands are from one search alone. Its starting surface lies 0.1 eV above its lowest form. Its starting surface may be metastable. Its own record lists a doubt.", "r²SCAN+rVV10": -1.68, "HSE06-D3(BJ)": -1.59, "rev-vdW-DF2": -1.29, "RPBE": 0.03, "ωB97M-V": -1.63}], "agreement": {"margin": 0.03, "all methods but RPBE": {"on_each_member's_sign": {"agree": 3, "disagree": 0}, "on_each_pair's_order": {"agree": 0, "disagree": 0, "too_close_to_tell": 3}}, "all methods": {"on_each_member's_sign": {"agree": 0, "disagree": 2, "too_close_to_tell": 1}, "on_each_pair's_order": {"agree": 0, "disagree": 0, "too_close_to_tell": 3}}, "HSE06-D3(BJ) against r²SCAN+rVV10": {"on_each_member's_sign": {"agree": 3, "disagree": 0}, "on_each_pair's_order": {"agree": 0, "disagree": 0, "too_close_to_tell": 3}, "mean_difference": 0.0967, "mean_absolute_difference_as_percent_of_the_mean_size": 5.8, "mean_absolute_difference_in_changes_between_members_as_percent_of_their_mean_size": null}, "rev-vdW-DF2 against r²SCAN+rVV10": {"on_each_member's_sign": {"agree": 3, "disagree": 0}, "on_each_pair's_order": {"agree": 0, "disagree": 0, "too_close_to_tell": 3}, "mean_difference": 0.39, "mean_absolute_difference_as_percent_of_the_mean_size": 23.5, "mean_absolute_difference_in_changes_between_members_as_percent_of_their_mean_size": null}, "ωB97M-V against r²SCAN+rVV10": {"on_each_member's_sign": {"agree": 3, "disagree": 0}, "on_each_pair's_order": {"agree": 0, "disagree": 0, "too_close_to_tell": 3}, "mean_difference": 0.05, "mean_absolute_difference_as_percent_of_the_mean_size": 3.0, "mean_absolute_difference_in_changes_between_members_as_percent_of_their_mean_size": null}, "RPBE against r²SCAN+rVV10": {"on_each_member's_sign": {"agree": 0, "disagree": 2, "too_close_to_tell": 1}, "on_each_pair's_order": {"agree": 0, "disagree": 0, "too_close_to_tell": 3}, "mean_difference": 1.7, "mean_absolute_difference_as_percent_of_the_mean_size": 102.2, "mean_absolute_difference_in_changes_between_members_as_percent_of_their_mean_size": null}}}, {"quantity": "the reaction energy, in eV", "methods_and_checks": ["A model of a step in thermal atomic layer etching. Materials and reagents are varied systematically, so this pair needn't be a known or workable etch. A star marks what is bound to the surface. Each gas is the one written molecule, though some would condense or form dimers, as those of Al and Ga do strongly. Plane-wave PAW DFT on slabs in the DFT code, with no zero-point terms. A learned potential proposed the structures, r²SCAN+rVV10 converged them, and any other method is a single point on those. This sort missed our check against the temperatures at which chlorosilanes begin to exchange Cl for F on fluoride powders, which tests only an order. Over 14 cases, the path's highest point over the free reagent in r²SCAN+rVV10 put 16 of 22 like pairs (73%) in the measured order, where the mark was 75% and chance gives 50%. No other reagent or sort of surface was tested. Si(CH₃)₄, which doesn't react, lay above SiCl₄ on 5 of the 5 fluorides that have both values, where the mark was 5 of 6. No single step's measured barrier was found. RPBE has no dispersion term, so can put a state that dispersion binds, as it does a large adsorbed molecule, far too high. The methods' agreement is therefore also counted without it. A search with twice the effort and another seed led DFT to a highest saddle or a product over 0.1 eV lower in 8 of 28 repeated cases (by up to 1.19 eV), and to another sort of outcome in 3. On bare oxides alone, it found a lower one in 4 of 7. "], "members": [{"member": "0", "note": "F* + TiCl₄ → Cl* + TiFCl₃. Its own record lists a doubt.", "r²SCAN+rVV10": 0.1, "HSE06-D3(BJ)": 0.08, "rev-vdW-DF2": 0.11, "RPBE": 0.05, "ωB97M-V": 0.05}, {"member": "1", "note": "F* + TiCl₄ → Cl* + TiFCl₃. The surface after is in the lowest form that was found with the ligand on that atom, and not the path's own. In that form the metal atom has moved by 3.6 Å, and the value includes that. Its own record lists a doubt.", "r²SCAN+rVV10": 0.25, "rev-vdW-DF2": 0.2, "RPBE": 0.28, "HSE06-D3(BJ)": 0.23, "ωB97M-V": 0.17}, {"member": "2", "note": "F* + TiCl₄ → Cl* + TiFCl₃. Its starting surface may be metastable. The surfaces before and after are each in the lowest form that was found with the ligand on that atom, and not the path's own. In that form the metal atom has moved by 4.8 Å, and the value includes that. Its own record lists a doubt.", "r²SCAN+rVV10": 0.31, "rev-vdW-DF2": 0.28, "RPBE": 0.3, "HSE06-D3(BJ)": 0.23, "ωB97M-V": 0.24}], "agreement": {"margin": 0.03, "all methods but RPBE": {"on_each_member's_sign": {"agree": 3, "disagree": 0}, "on_each_pair's_order": {"agree": 2, "disagree": 0, "too_close_to_tell": 1}}, "all methods": {"on_each_member's_sign": {"agree": 3, "disagree": 0}, "on_each_pair's_order": {"agree": 2, "disagree": 0, "too_close_to_tell": 1}}, "HSE06-D3(BJ) against r²SCAN+rVV10": {"on_each_member's_sign": {"agree": 3, "disagree": 0}, "on_each_pair's_order": {"agree": 2, "disagree": 0, "too_close_to_tell": 1}, "mean_difference": -0.04, "mean_absolute_difference_as_percent_of_the_mean_size": 18.2, "mean_absolute_difference_in_changes_between_members_as_percent_of_their_mean_size": 28.6}, "rev-vdW-DF2 against r²SCAN+rVV10": {"on_each_member's_sign": {"agree": 3, "disagree": 0}, "on_each_pair's_order": {"agree": 3, "disagree": 0}, "mean_difference": -0.0233, "mean_absolute_difference_as_percent_of_the_mean_size": 13.6, "mean_absolute_difference_in_changes_between_members_as_percent_of_their_mean_size": 28.6}, "ωB97M-V against r²SCAN+rVV10": {"on_each_member's_sign": {"agree": 3, "disagree": 0}, "on_each_pair's_order": {"agree": 3, "disagree": 0}, "mean_difference": -0.0667, "mean_absolute_difference_as_percent_of_the_mean_size": 30.3, "mean_absolute_difference_in_changes_between_members_as_percent_of_their_mean_size": 14.3}, "RPBE against r²SCAN+rVV10": {"on_each_member's_sign": {"agree": 3, "disagree": 0}, "on_each_pair's_order": {"agree": 2, "disagree": 0, "too_close_to_tell": 1}, "mean_difference": -0.01, "mean_absolute_difference_as_percent_of_the_mean_size": 13.6, "mean_absolute_difference_in_changes_between_members_as_percent_of_their_mean_size": 38.1}}}]}